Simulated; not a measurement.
{"step": "N(CH3)3* → CH3N(CH2)CH3* + H*", "face": "RhAl(110)", "about": "Part of a network of reactions for the thermal atomic layer deposition of RhAl on itself. The slab was cut from the crystal at rev-vdW-DF2's lattice (a = 2.990 Å), and is 6.4 Å thick, with its lowest 50% of atoms held and Al and Rh outermost. In rev-vdW-DF2 it had the lowest surface energy of 8 endings of 5 low-index faces that aren't polar, each in its smallest cell, at chemical potentials midway between those of the film's equilibria with its two neighbouring solids. In rev-vdW-DF2's tests of this slab with Cl, CO and an adatom, a finer k-mesh than the energies' moved an energy of adsorption by up to 0.04 eV (2.3%), a wider cell (where the site was the same) by 0.009 eV (0.5%), and more held layers by 0.06 eV (3.7%), where the percentages are of those energies' mean size.", "method": "Plane-wave PAW DFT in our DFT code. rev-vdW-DF2 made the structures and vibrations, from starts that learned potentials proposed, and r²SCAN+rVV10, optB88-vdW and RPBE are single points on those structures. optB88-vdW is close kin to rev-vdW-DF2, so their agreement shows little, and RPBE has no dispersion, so it binds large fragments too weakly. A star marks what is adsorbed. Each fragment is alone in its cell on a clean face, where a film that grows is crowded and rough. Energies are electronic, with no zero-point energy unless they say so. The slab is Al32Rh32, with its lowest 32 atoms held, in a cell of 1.01 nm² by 25 Å, with a dipole correction. Its k-mesh is 2×2 shifted for structures and 3×3 for energies, which are extrapolated from a Gaussian smearing of 0.2 eV. Each energy had a search for lower electronic states. rev-vdW-DF2's also tested for a magnet, and the other methods have spin only where it found one. Wavenumbers are with the slab held still, so by the reduced mass the stretch of a bond to one of its atoms is too low, by up to about half where that atom is much the lighter. Reactants and products are each at their lowest found, and apart, from runs that aren't among those timed here. Free molecules and solids were relaxed in rev-vdW-DF2 too, in cells and meshes of their own, and each method has one cutoff for them and the slab. Atoms count as bonded within 1.22 times the sum of their covalent radii plus 0.1 Å, and hollows of different stacking aren't told apart.", "search": "The learned potential PET-MAD began 18 scans and 40 guesses with the bonds half made, and refined the lowest, which it also tried at 24 other places. Another learned potential climbed from 32 copies of the lowest tops. DFT tried 2 of the lowest paths, and a lower one may exist. Moves between sites and conformers are taken to be faster than the step. One calculator jumped between all these structures, which is the likely cause of any warning on its trajectory's energy.", "known_errors": ["Against 15 barriers of small molecules on Ru, Rh, Ir and NiAl, derived from measurements (three are those of functionals that match molecular beams, one of them RPBE), the mean absolute error was 0.41 eV (46% of the mean size) in rev-vdW-DF2, 0.50 (55%) in r²SCAN+rVV10, 0.35 (39%) in optB88-vdW and 0.16 (18%) in RPBE. On average rev-vdW-DF2 put the 7 from the gas 0.56 eV (77%) too low, the 5 splittings on the surface 0.29 eV (31%) too low and the 3 recombinations 0.28 eV (22%) too high. In rev-vdW-DF2, 29 differences between them of over 0.2 eV (0.87 on average) were 58% off, and 86% had the right sign. So rev-vdW-DF2 missed our pass mark (0.2 eV and 25%, with differences under 50% off and 85% right in sign). RPBE met it. Trends between faces are barely tested. No measured case had a halogen, a precursor or a large ligand, or was on Mo or a silicide.", "A random 162 steps were searched again on PET-MAD alone, about three times as hard and from another seed. In rev-vdW-DF2 its top was over 0.1 eV lower (about 14% of a typical barrier) in 24, and that much higher in 11. Only 10 of the lower ones were converged saddles that lead to the products, and those were at most 0.5 eV lower.", "As a test of the program alone, VASP made r²SCAN+rVV10 single points on the same structures for 1099 steps of smaller fragments without spin. Its barriers differed from our DFT code's by a mean 0.004 eV (0.6% of their mean size), and by at most 0.03."], "outcome": "The top is a saddle that was converged on DFT's forces, with a negative curvature along its mode. DFT relaxations from its two sides gave the structures before and after it. Those could stop at 0.05 eV/Å, so either may be a shelf and no true minimum.", "top_above_the_reactants_eV": {"rev-vdW-DF2": 0.79, "r²SCAN+rVV10": 0.76, "optB88-vdW": 0.93, "RPBE": 0.99, "range": "0.23 eV, 27% of their mean size (0.17 eV without RPBE)"}, "top_above_the_free_molecule_eV": {"rev-vdW-DF2": -0.23, "r²SCAN+rVV10": -0.37, "optB88-vdW": -0.19, "RPBE": 0.87, "range": "1.24 eV, 299% of their mean size (0.18 eV without RPBE)", "signs": "differ, but only by RPBE's"}, "reaction_energy_eV": {"rev-vdW-DF2": -0.01, "r²SCAN+rVV10": -0.11, "optB88-vdW": 0.11, "RPBE": 0.23, "range": "0.34 eV, 296% of their mean size (0.22 eV without RPBE)", "signs": "differ"}, "rates": {"about": "By transition-state theory, at kT/h over the highest in free energy of the top and the two sides, with no tunnelling, diffusion or count of equivalent paths. Where two fragments meet, a constant is per site, and is to be multiplied by both coverages. The adsorbate's atoms vibrate harmonically on a rigid slab, with imaginary modes and those under 50 cm⁻¹ raised to that, which understates the entropy of what is loosely bound.", "°C": [200, 300, 400], "forward": {"rev-vdW-DF2_zero_point_change_to_the_top_eV": -0.17, "rev-vdW-DF2_prefactor_over_the_top_at_300_°C_per_s": "1.7e+12", "log10_rate_constant_per_s": {"rev-vdW-DF2": [5.5, 6.7, 7.6], "r²SCAN+rVV10": [5.9, 7.1, 7.9], "optB88-vdW": [4.0, 5.5, 6.5], "RPBE": [3.4, 5.0, 6.1], "range": [2.5, 2.1, 1.8], "range_without_RPBE": [1.9, 1.6, 1.4]}}, "backward": {"rev-vdW-DF2_zero_point_change_to_the_top_eV": 0.0, "rev-vdW-DF2_prefactor_over_the_top_at_300_°C_per_s": "8.9e+12", "log10_rate_constant_per_s": {"rev-vdW-DF2": [4.3, 5.8, 6.9], "r²SCAN+rVV10": [3.7, 5.3, 6.5], "optB88-vdW": [4.0, 5.6, 6.7], "RPBE": [4.7, 6.2, 7.2], "range": [1.0, 0.9, 0.7], "range_without_RPBE": [0.6, 0.5, 0.4]}}, "from_the_gas": {"about": "Of an ideal gas that is trapped at every collision, and then either leaves or takes this step, on 15 sites a nm².", "collisions_per_site_and_s_at_10_Pa": [11000.0, 9500.0, 8800.0], "log10_chance_per_collision": {"rev-vdW-DF2": [-1.2, -1.7, -1.9], "r²SCAN+rVV10": [-0.2, -0.6, -1.0], "optB88-vdW": [-1.7, -2.1, -2.3], "RPBE": [-13.0, -11.4, -10.2], "range": [12.8, 10.8, 9.2], "range_without_RPBE": [1.5, 1.5, 1.3]}}}, "in_rev-vdW-DF2": {"apart": {"N(CH3)3*": "N to 1 Al", "CH3N(CH2)CH3*": "C to 1 Rh; N to 1 Al", "H*": "H to 1 Al and 2 Rh"}, "along_the_path": {"before": {"eV_against_the_top_on_the_structures_mesh": -0.84, "parting_C10–H13_Å": 1.1, "bonded": "N to 1 Al"}, "top": {"eV_against_the_top_on_the_structures_mesh": 0.0, "parting_C10–H13_Å": 1.53, "bonded": "N to 1 Al; C to 1 Rh; H to 1 Rh"}, "after": {"eV_against_the_top_on_the_structures_mesh": -0.56, "parting_C10–H13_Å": 2.47, "bonded": "N to 1 Al; C to 1 Rh; H to 1 Al and 2 Rh"}}, "at_the_top": {"bonds_to_the_slab_Å": {"N5–Al(s)": [2.16], "C10–Rh(s)": [2.32], "H13–Rh(s)": [1.69]}, "own_bonds_Å": {"C1–N5": 1.48, "N5–C6": 1.48, "N5–C10": 1.49}, "bader_charge_e": -0.26, "bader_charges_e": {"C1": 0.29, "N5": -1.11, "C6": 0.28, "C10": 0.12}, "work_function_eV": {"clean": 5.05, "with_it": 3.9}, "d_band_centre_of_the_bonded_atoms_when_clean_eV": -1.61, "largest_move_of_a_slab_atom_Å": 0.23, "wavenumbers_cm-1": "981i 76 103 104 188 207 257 298 356 416 431 506 635 727 801 962 997 1051 1072 1106 1165 1222 1229 1381 1399 1417 1422 1432 1440 1444 1622 2898 2912 2966 2966 2993 3011 3018 3049", "structure_Å": "C1 0.00 0.00 3.06; H2 -0.39 0.03 4.09; H3 -0.37 -0.90 2.55; H4 1.10 -0.04 3.07; N5 -0.42 1.20 2.31; C6 0.11 2.41 2.99; H7 1.21 2.38 2.96; H8 -0.23 3.31 2.46; H9 -0.24 2.44 4.04; C10 -1.90 1.28 2.19; H11 -2.36 0.31 2.36; H12 -2.33 2.00 2.90; H13 -1.99 2.36 1.11; Al(s) 0.11 1.17 0.22; Rh(s) -2.54 1.26 -0.04"}}, "notes": ["No barrier was sought between the gas and its adsorbed state."], "run_times": ["a search for a fragment's poses with the learned potential PET-MAD (77 atoms): 314 s on 16 vCPUs (AMD EPYC).", "a search for a step's saddles with the learned potential PET-MAD (77 atoms): 442 s on 16 vCPUs (Intel Xeon).", "rev-vdW-DF2 search for a saddle and its ends in our DFT code, with the learned potential PET-MAD choosing the steps (77 atoms): 374 s on 16 vCPUs (AMD EPYC).", "rev-vdW-DF2 relaxation of a slab in our DFT code (64 atoms): 21 s on 16 vCPUs (AMD EPYC).", "rev-vdW-DF2 single point on a slab in our DFT code, with a search for lower electronic states, 3 runs (64 to 77 atoms): 12 to 233 s each on 16 vCPUs (AMD EPYC, Intel Xeon).", "r²SCAN+rVV10 single point on a slab in our DFT code, with a search for lower electronic states, 2 runs (64 to 77 atoms): 72 to 102 s each on 16 vCPUs (AMD EPYC).", "optB88-vdW single point on a slab in our DFT code, with a search for lower electronic states, 2 runs (64 to 77 atoms): 21 to 33 s each on 16 vCPUs (AMD EPYC).", "RPBE single point on a slab in our DFT code, with a search for lower electronic states, 2 runs (64 to 77 atoms): 18 to 81 s each on 16 vCPUs (AMD EPYC, Intel Xeon).", "searches for saddles and their ends with a learned potential, and not DFT (77 atoms): 18 s on one shared H100.", "rev-vdW-DF2 force constants of an adsorbate by finite differences in our DFT code, 3 runs (77 atoms): 1,045 to 2,114 s each on 16 vCPUs (Intel Xeon)."]}